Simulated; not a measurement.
{"material": "amorphous SiO₂/largely crystalline HfO₂ with an oxide layer of 50% Ga and 50% Sc, at 3.6×10¹⁴ cations/cm²", "family": "thinner and thicker dipole layers between amorphous silica and largely crystalline hafnia", "design": {"dopant": "Sc", "codopant": "Ga", "share": 50, "cations": 4}, "added_cations_1e14_per_cm2": {"Ga": 1.81, "Sc": 1.81}, "method": "Learned potentials made this structure. NEP89 quenched the two films, and PET-MAD relaxed them, and then, with every mass set to 25 u, melted the middle of the stack at 5000 K, held it at 3200 K for 4.5 ps, cooled it to 1400 K in 9 ps and then to 100 K, and relaxed it. r²SCAN at 500 eV (PAW, Γ point, dipole correction) then relaxed it for up to 12 steps, towards 0.12 eV/Å. Atoms tagged 0 stayed where the potentials put them, and those tagged 2 moved as one body. The undoped stacks' and crystalline oxides' values were calculated beforehand in the DFT code, with the same PAW files. A threshold shift is the vacuum step of a blank, which is the same stack with a layer of HfO₂, less this stack's. The blank's layer has as many cations as this one. What HSE06 adds to the blank is taken from a blank with eight. No cell was tested for whether bonds still join the silica to the hafnia.", "check_against_measurements": "At this dose the method failed its check. With La, Al and Y, mean shifts from the blank were 0.165 V off, where predicting no shift gives 0.166, though the three came out in the measured order. From the stack with no layer, which wasn't the check's zero, they were 0.05 V off. The measured values were interpolated or scaled from other doses, and the other elements and quantities are unchecked at this one. No measured shift was compared for Ga. Measured with Sc alone, in other stacks: −0.05 V for a whole film of its oxide, with fixed charge taken out (Adachi et al., ECS Transactions 11(4), 157, 2007).", "limits": "There is no silicon channel, gate metal or fixed charge, and the layer was put at the interface by hand. The potentials have no explicit long-range electrostatics. PET-MAD's energies favour large dipoles more than r²SCAN's do, so it probably exaggerates differences between layers. The slab's free faces can set its gap. The melt's height is fixed by an assumed volume for each oxide, which the added thickness mostly repeats.", "note": "This is one small glass. Its step scatters from glass to glass by 0.6 to 1.2 V, depending on the layer, so only the mean of many is a prediction. A state's shares are as the DFT code divides it among the atoms, and another division would give other shares.", "zero_of_the_shifts": "The blank only adds HfO₂ to HfO₂, which should shift nothing, yet its vacuum step lies 0.21 ± 0.05 V from that of the stack with no layer, for an unknown cause. So the zero of these shifts is unsure by about that much, and those from the blank were mostly more negative than the measured ones. This layer's mean shift is negative from the blank and positive from the stack with no layer, so the calculation doesn't show which way it moves a threshold.", "threshold_shift_of_all_cells_V": {"mean": -0.055, "standard_error": 0.077, "cells": 127, "mean_from_the_stack_with_no_layer": 0.153}, "r2SCAN": {"vacuum_step_hafnia_less_silica_eV": -0.086, "slab_gap_eV": 3.793, "highest_filled_state_shares": {"O": 0.93, "Si": 0.0, "Hf": 0.07, "Sc": 0.0, "Ga": 0.0}, "lowest_empty_state_shares": {"O": 0.46, "Si": 0.01, "Hf": 0.42, "Sc": 0.08, "Ga": 0.03}, "threshold_shift_V": -0.836, "largest_force_left_eV_per_angstrom": 0.1, "dopants": {"Ga": {"effective_coordination_number": 4.46, "oxygen_bond_angstrom": 1.911, "share_of_its_oxygens_on_Si": 0.5, "share_of_its_oxygens_on_Hf": 0.62}, "Sc": {"effective_coordination_number": 4.31, "oxygen_bond_angstrom": 2.059, "share_of_its_oxygens_on_Si": 0.12, "share_of_its_oxygens_on_Hf": 0.88}}, "Si_O_Si_bridges": 43, "oxygens_on_one_Si": 10, "O_O_bonds": 0}, "structure_from_the_learned_potentials": {"cell_angstrom": [10.5, 10.5, 28.0], "elements": "O O Si Si Si O O O Si O O Si O O Si O Si O Si Si O O O O O Si O Si O O O O Si O Si Si O O Si O O O O Si O O O O O O Si O O Si O O O O O O Si O Si O Si Si O O O Si Si O O O O O O O Hf O O Hf O Hf O Hf Hf O Hf O Hf Hf O O Hf O O O Hf O O O O O O Hf O O Hf O O Hf O O Hf O Hf O Hf O Hf Hf Hf O Hf O Hf O O O Hf O O O O O O O O O Hf O O Hf O O O Sc O O Ga Ga Sc O", "tags": "1110001110011001101110100001111000000010001001111010111100111110101110002211112111212211122112112221222112211121111121111221221112121211221111121111111111", "positions_angstrom": [[4.546, 0.133, 11.045], [10.275, 1.274, 9.53], [0.597, 6.256, 11.163], [5.177, 0.056, 7.158], [10.236, 8.836, 7.544], [8.065, 0.122, 8.858], [2.497, 1.65, 14.193], [1.485, 10.387, 10.812], [7.958, 0.501, 12.071], [1.141, 4.42, 7.938], [4.697, 5.555, 5.978], [2.421, 3.885, 11.154], [8.828, 1.693, 12.72], [2.021, 5.082, 5.573], [1.091, 3.98, 6.372], [9.623, 5.593, 11.298], [4.452, 9.186, 11.778], [6.965, 6.523, 7.121], [9.388, 10.434, 9.751], [5.794, 4.17, 9.87], [1.072, 6.398, 9.617], [5.476, 10.496, 8.721], [8.047, 6.729, 9.551], [4.266, 1.364, 6.759], [8.49, 2.088, 7.129], [3.159, 6.142, 6.104], [2.283, 10.496, 5.788], [5.575, 0.965, 10.077], [1.525, 5.084, 11.828], [1.742, 2.524, 10.584], [5.492, 8.018, 11.327], [9.384, 10.019, 6.748], [2.674, 8.983, 6.302], [4.204, 9.258, 6.879], [2.622, 1.268, 6.772], [8.585, 3.684, 6.785], [8.774, 4.814, 7.965], [2.877, 6.382, 7.691], [1.378, 1.173, 9.79], [6.706, 0.15, 6.552], [2.934, 7.616, 5.42], [1.292, 8.655, 7.133], [10.01, 1.328, 15.254], [8.154, 0.487, 7.28], [1.854, 2.555, 6.193], [9.012, 10.057, 11.271], [2.991, 4.6, 9.785], [4.533, 9.486, 13.393], [5.193, 5.305, 10.937], [9.471, 7.399, 7.352], [3.646, 2.866, 13.825], [7.084, 4.106, 6.194], [7.314, 6.324, 12.116], [9.081, 2.242, 14.223], [6.932, 1.049, 10.955], [4.993, 6.484, 13.408], [10.009, 3.853, 5.939], [5.543, 4.683, 8.342], [3.009, 8.503, 11.559], [7.378, 4.288, 10.345], [8.115, 5.678, 10.792], [4.356, 10.442, 15.603], [1.532, 9.117, 11.849], [2.164, 1.002, 8.331], [5.652, 6.504, 11.941], [2.068, 5.464, 8.754], [9.9, 3.598, 14.031], [5.275, 2.594, 9.888], [5.062, 2.096, 13.877], [8.352, 6.4, 7.984], [6.032, 5.204, 6.868], [10.206, 9.215, 9.125], [9.296, 3.223, 20.936], [1.79, 10.084, 20.317], [2.102, 1.419, 18.724], [7.012, 0.143, 16.396], [3.21, 7.63, 18.878], [10.404, 6.613, 14.207], [3.233, 8.484, 20.765], [7.098, 6.827, 17.452], [7.654, 4.28, 19.087], [7.777, 8.841, 16.908], [9.875, 8.567, 22.58], [5.95, 3.346, 19.87], [1.821, 1.489, 22.242], [3.002, 1.447, 20.579], [6.08, 0.587, 14.639], [4.927, 5.592, 19.662], [0.775, 7.927, 15.472], [4.05, 3.266, 20.732], [8.607, 1.304, 20.731], [0.565, 10.382, 18.504], [1.18, 6.205, 16.4], [6.731, 4.64, 21.476], [5.926, 10.41, 19.665], [9.33, 10.201, 17.456], [9.687, 6.917, 20.694], [7.133, 7.63, 22.507], [5.858, 6.504, 21.555], [8.297, 5.54, 15.399], [9.801, 10.059, 20.44], [1.426, 3.439, 20.442], [1.902, 8.535, 22.396], [6.739, 2.077, 21.064], [2.513, 4.788, 18.464], [0.547, 6.81, 22.155], [1.644, 6.699, 20.457], [5.697, 4.06, 17.322], [5.389, 7.319, 18.558], [1.233, 3.408, 16.49], [1.813, 4.914, 22.465], [3.702, 0.642, 17.442], [10.038, 1.727, 18.739], [4.487, 6.463, 16.608], [8.478, 1.505, 17.108], [9.135, 3.554, 16.982], [8.64, 5.127, 20.696], [3.492, 4.169, 14.779], [0.616, 3.459, 18.441], [2.768, 8.326, 15.15], [1.411, 6.66, 18.391], [2.944, 5.06, 20.756], [0.433, 3.272, 22.136], [0.751, 8.438, 17.704], [8.303, 8.427, 21.102], [9.817, 1.307, 22.424], [4.694, 7.62, 15.001], [10.371, 5.25, 18.802], [7.402, 1.385, 18.779], [7.3, 10.22, 21.1], [3.769, 4.348, 16.757], [9.837, 5.098, 22.477], [3.791, 2.397, 16.662], [5.317, 8.275, 20.318], [7.332, 6.768, 20.135], [4.745, 1.53, 19.044], [3.863, 6.65, 21.817], [4.228, 10.408, 21.003], [1.386, 9.612, 13.405], [6.594, 8.209, 15.212], [7.478, 4.875, 17.182], [7.274, 8.984, 18.83], [1.728, 0.22, 16.585], [0.609, 10.157, 22.03], [0.569, 7.797, 11.699], [9.262, 8.36, 15.587], [7.656, 2.12, 15.058], [10.273, 4.841, 15.437], [7.196, 10.216, 13.238], [3.434, 3.376, 12.29], [1.274, 1.777, 15.613], [2.941, 10.127, 14.371], [8.41, 7.084, 14.254], [4.838, 9.515, 18.085]]}, "structure_after_r2SCAN": {"cell_angstrom": [10.5, 10.5, 28.0], "elements": "O O Si Si Si O O O Si O O Si O O Si O Si O Si Si O O O O O Si O Si O O O O Si O Si Si O O Si O O O O Si O O O O O O Si O O Si O O O O O O Si O Si O Si Si O O O Si Si O O O O O O O Hf O O Hf O Hf O Hf Hf O Hf O Hf Hf O O Hf O O O Hf O O O O O O Hf O O Hf O O Hf O O Hf O Hf O Hf O Hf Hf Hf O Hf O Hf O O O Hf O O O O O O O O O Hf O O Hf O O O Sc O O Ga Ga Sc O", "tags": "1110001110011001101110100001111000000010001001111010111100111110101110002211112111212211122112112221222112211121111121111221221112121211221111121111111111", "positions_angstrom": [[4.498, 0.152, 11.006], [10.262, 1.287, 9.499], [0.584, 6.258, 11.151], [5.177, 0.056, 7.158], [10.236, 8.836, 7.544], [8.065, 0.122, 8.858], [2.494, 1.651, 14.109], [1.472, 10.399, 10.77], [7.952, 0.481, 12.042], [1.141, 4.42, 7.938], [4.697, 5.555, 5.978], [2.412, 3.89, 11.128], [8.811, 1.688, 12.655], [2.021, 5.082, 5.573], [1.091, 3.98, 6.372], [9.612, 5.589, 11.276], [4.419, 9.194, 11.716], [6.965, 6.523, 7.121], [9.394, 10.442, 9.74], [5.796, 4.172, 9.869], [1.06, 6.393, 9.601], [5.476, 10.496, 8.721], [8.04, 6.737, 9.54], [4.266, 1.364, 6.759], [8.49, 2.088, 7.129], [3.159, 6.142, 6.104], [2.283, 10.496, 5.788], [5.556, 0.972, 10.073], [1.523, 5.089, 11.806], [1.717, 2.548, 10.544], [5.477, 8.044, 11.252], [9.384, 10.019, 6.748], [2.674, 8.983, 6.302], [4.204, 9.258, 6.879], [2.622, 1.268, 6.772], [8.585, 3.684, 6.785], [8.774, 4.814, 7.965], [2.877, 6.382, 7.691], [1.362, 1.189, 9.773], [6.706, 0.15, 6.552], [2.934, 7.616, 5.42], [1.292, 8.655, 7.133], [9.988, 1.311, 15.173], [8.154, 0.487, 7.28], [1.854, 2.555, 6.193], [9.014, 10.045, 11.247], [2.998, 4.603, 9.765], [4.503, 9.49, 13.323], [5.187, 5.325, 10.902], [9.471, 7.399, 7.352], [3.653, 2.847, 13.754], [7.084, 4.106, 6.194], [7.292, 6.353, 12.078], [9.066, 2.241, 14.154], [6.91, 1.028, 10.942], [4.953, 6.518, 13.339], [10.009, 3.853, 5.939], [5.543, 4.683, 8.342], [2.983, 8.501, 11.477], [7.378, 4.289, 10.339], [8.105, 5.685, 10.781], [4.348, 10.423, 15.523], [1.512, 9.121, 11.792], [2.164, 1.002, 8.331], [5.635, 6.54, 11.889], [2.068, 5.464, 8.754], [9.908, 3.582, 13.949], [5.276, 2.599, 9.87], [5.065, 2.073, 13.789], [8.352, 6.4, 7.984], [6.032, 5.204, 6.868], [10.206, 9.215, 9.125], [9.259, 3.193, 20.83], [1.753, 10.053, 20.211], [2.079, 1.382, 18.61], [6.976, 0.155, 16.336], [3.174, 7.597, 18.782], [10.372, 6.63, 14.114], [3.196, 8.454, 20.66], [7.053, 6.813, 17.33], [7.614, 4.251, 18.976], [7.738, 8.843, 16.831], [9.838, 8.537, 22.475], [5.922, 3.315, 19.791], [1.784, 1.458, 22.136], [2.965, 1.417, 20.473], [6.066, 0.562, 14.574], [4.89, 5.56, 19.555], [0.744, 7.923, 15.396], [4.013, 3.235, 20.626], [8.57, 1.274, 20.626], [0.534, 10.356, 18.406], [1.165, 6.199, 16.296], [6.694, 4.609, 21.371], [5.888, 10.378, 19.576], [9.299, 10.182, 17.367], [9.65, 6.887, 20.589], [7.096, 7.6, 22.401], [5.821, 6.473, 21.45], [8.292, 5.526, 15.306], [9.764, 10.028, 20.335], [1.388, 3.409, 20.337], [1.865, 8.505, 22.29], [6.704, 2.047, 20.978], [2.472, 4.77, 18.357], [0.51, 6.78, 22.05], [1.607, 6.669, 20.351], [5.679, 4.061, 17.16], [5.352, 7.28, 18.464], [1.233, 3.399, 16.395], [1.776, 4.884, 22.359], [3.687, 0.643, 17.347], [10.023, 1.704, 18.62], [4.434, 6.452, 16.494], [8.452, 1.5, 17.03], [9.133, 3.548, 16.892], [8.604, 5.097, 20.591], [3.487, 4.165, 14.679], [0.577, 3.45, 18.338], [2.728, 8.334, 15.071], [1.376, 6.637, 18.29], [2.907, 5.03, 20.651], [0.396, 3.242, 22.031], [0.721, 8.422, 17.614], [8.266, 8.396, 20.996], [9.78, 1.276, 22.318], [4.657, 7.654, 14.935], [10.331, 5.239, 18.698], [7.378, 1.365, 18.694], [7.263, 10.19, 20.994], [3.739, 4.346, 16.65], [9.8, 5.067, 22.371], [3.792, 2.391, 16.562], [5.28, 8.245, 20.213], [7.286, 6.744, 20.021], [4.723, 1.506, 18.948], [3.826, 6.62, 21.711], [4.192, 10.377, 20.898], [1.365, 9.632, 13.332], [6.548, 8.246, 15.133], [7.456, 4.868, 17.085], [7.251, 8.957, 18.746], [1.717, 0.202, 16.446], [0.572, 10.126, 21.924], [0.548, 7.806, 11.653], [9.23, 8.339, 15.523], [7.637, 2.126, 14.977], [10.259, 4.836, 15.35], [7.208, 10.176, 13.2], [3.45, 3.359, 12.218], [1.248, 1.777, 15.514], [2.904, 10.14, 14.323], [8.391, 7.085, 14.19], [4.806, 9.484, 17.979]]}, "run_times": ["melt and quench of 2 cells with the learned potential PET-MAD, 64 runs (154 atoms): 1,962 to 5,348 s each on 4 vCPUs (AMD EPYC, Intel Xeon).", "r²SCAN relaxation, 128 runs (154 atoms): 89 to 797 s each on 16 vCPUs (AMD EPYC, Intel Xeon).", "HSE06 single point, 4 runs (154 atoms): 390 to 873 s each on 16 vCPUs (AMD EPYC, Intel Xeon)."]}